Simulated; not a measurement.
{"formula": "Ba4AuI2Cl", "space_group": "P2/m", "property": "Bader charges", "method": {"name": "r²SCAN+rVV10, with Bader's analysis of the density", "program": "our DFT code", "known_error": "In our tests on over 100 crystals, our DFT code's and VASP's mean charges of an element differed by 0.01 e in the median, and by about 0.3 e at most, in perchlorates, where our DFT code's match a calculation with all the electrons."}, "notes": ["Sites are numbered by element in the order of the structure's list, and are given only where an element's atoms differ by 0.05 e or more.", "A Bader charge is not an oxidation state: in a salt it's usually smaller, and in an alloy it also counts how the atoms share the space.", "Our own script averages the atoms' charges, and gives any maximum of the density on a bond between two like atoms of a non-metal or metalloid to those atoms.", "Electrons between the atoms, as in an electride, count as an atom's unless the density has a maximum there.", "The values leave out spin–orbit coupling."], "values": {"mean_charges_e": {"Ba": 1.21, "Au": -1.99, "I": -0.94, "Cl": -0.98}, "charges_of_unlike_sites_e": {"Ba1": 1.24, "Ba2": 1.19}, "mean_basin_volumes_Å3": {"Ba": 31.5, "Au": 49.4, "I": 51.7, "Cl": 33.1}}, "structure": {"cell": {"a": 8.163, "b": 4.562, "c": 8.831, "beta": 108.4}, "sites": [["Ba", "2m", 0.2653, 0, 0.7783], ["Ba", "2n", 0.2265, 0.5, 0.2109], ["Au", "1a", 0, 0, 0], ["I", "1f", 0, 0.5, 0.5], ["I", "1g", 0.5, 0, 0.5], ["Cl", "1e", 0.5, 0.5, 0]], "relaxed_in": "r²SCAN+rVV10", "starting_structure": "a calculated one from the Alexandria database"}, "ground_state": {"method": "r²SCAN+rVV10", "program": "our DFT code", "energy_above_hull_meV_per_atom": 50, "magnetic_order": "none"}, "run_times": {"this_property": ["Our DFT code, r²SCAN+rVV10 single point with Bader charges (8 atoms, 288 k-points): 22 s on 16 vCPUs (Intel Xeon)."]}}